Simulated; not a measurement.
{"material": "amorphous Ge₂₉S₇₁", "nominal_atomic_percent": {"Ge": 29.0, "S": 71.0}, "how_its_cells_were_made": "A learned potential (a NEP) cooled 6 melts of about 100 atoms (starting temperature 1200 K) at 0.7 K/ps, under 0.3 GPa, and another, PET-MAD, annealed them. VASP, in r²SCAN+rVV10 without spin, then relaxed each glass's atoms and volume at 0 K. The melts were cooled under a load, which was chosen to bring six trial glasses near their measured densities. So fast a quench leaves more disorder than a real glass has, and the composition may really crystallise or unmix.", "cell": "Number 4 of 6. One cell's values scatter about the glass's.", "atoms_in_the_cell": {"Ge": 29, "S": 71}, "structure": {"method": "A learned potential's quench, last relaxed in r²SCAN+rVV10 by our DFT code.", "cubic_cell_side_angstrom": 14.423, "positions_angstrom": {"Ge": [[10.49, 12.47, 13.01], [6.91, 0.1, 6.91], [9.55, 0.16, 0.26], [13.04, 6.25, 10.42], [10.22, 6.11, 5.77], [13.52, 4.89, 5.45], [2.81, 7.06, 11.23], [9.48, 3.18, 1.79], [4.47, 14.0, 9.48], [8.48, 0.61, 3.77], [5.08, 9.23, 4.07], [5.06, 10.52, 0.72], [8.19, 7.86, 3.62], [4.29, 12.18, 12.37], [4.46, 1.2, 11.79], [11.04, 2.63, 4.73], [5.66, 5.95, 5.29], [8.53, 5.82, 12.1], [2.42, 4.61, 4.45], [0.08, 10.62, 7.03], [8.83, 6.6, 0.45], [0.55, 4.8, 2.3], [12.13, 10.46, 0.8], [10.8, 4.41, 9.88], [0.8, 8.88, 9.25], [0.17, 9.1, 0.87], [13.94, 10.94, 3.74], [5.48, 6.06, 10.9], [0.4, 6.18, 13.39]], "S": [[9.49, 3.89, 11.58], [3.91, 6.48, 9.37], [6.0, 3.89, 11.2], [1.97, 9.49, 7.45], [10.32, 7.76, 4.28], [4.45, 4.05, 5.2], [8.51, 13.5, 13.02], [1.4, 2.97, 3.27], [11.47, 11.88, 11.11], [10.94, 6.66, 9.73], [1.18, 5.07, 6.26], [4.05, 14.16, 13.42], [6.13, 10.99, 11.98], [8.36, 8.49, 1.5], [7.22, 9.59, 4.58], [4.2, 11.13, 4.86], [10.05, 0.73, 5.37], [13.11, 7.22, 12.43], [7.24, 5.39, 13.89], [12.17, 11.72, 2.65], [4.54, 7.11, 12.63], [6.2, 0.34, 10.66], [8.45, 6.96, 6.99], [3.24, 10.9, 13.9], [10.02, 10.03, 8.85], [4.87, 13.66, 7.34], [3.03, 1.2, 10.07], [13.94, 10.76, 13.95], [4.56, 8.72, 1.96], [0.19, 6.78, 8.92], [7.7, 2.54, 3.0], [7.79, 12.33, 9.39], [1.82, 9.05, 11.2], [12.96, 2.73, 5.8], [10.59, 10.0, 10.8], [8.64, 13.57, 7.99], [6.83, 10.27, 13.79], [10.09, 5.32, 1.75], [9.46, 4.18, 5.07], [8.2, 2.59, 8.89], [14.15, 4.48, 0.26], [8.98, 13.57, 2.16], [7.07, 2.35, 7.22], [12.23, 6.17, 6.76], [13.23, 9.71, 5.45], [10.22, 2.91, 8.33], [1.63, 5.25, 11.82], [2.26, 6.15, 2.84], [11.39, 2.33, 2.54], [10.16, 10.65, 14.27], [12.56, 8.33, 1.38], [6.96, 6.0, 3.49], [9.86, 7.3, 13.04], [4.85, 3.16, 12.76], [6.75, 14.04, 4.73], [7.49, 6.82, 10.39], [3.81, 12.18, 3.12], [12.96, 4.03, 10.32], [0.78, 12.63, 4.58], [13.16, 5.56, 3.39], [5.57, 12.26, 2.04], [13.56, 10.35, 9.04], [6.94, 5.59, 7.14], [9.11, 2.26, 14.24], [0.19, 12.79, 6.55], [1.65, 7.65, 0.09], [11.66, 14.0, 14.11], [1.18, 9.91, 2.67], [7.98, 10.4, 8.73], [4.23, 7.64, 5.41], [3.59, 12.07, 10.25]]}}, "density": {"method": "The volume that VASP's r²SCAN+rVV10 gave after the learned potential's quench.", "known_error": "It was about 4% under the measured density in 32 chalcogenide glasses and films.", "g_per_cm3": 2.43}, "thermal_conductivity": {"method": "Calculated by the harmonic theory of Allen and Feldman, in r²SCAN+rVV10 without spin, by our plane-wave PAW DFT code. That relaxed the cell's atoms again at its volume, to 0.003 eV/Å, and found its force constants by perturbation theory, at 300 eV and Γ. They were interpolated to 4×4×4 wavevectors, with the long-ranged forces of the Born charges. A mode's diffusivity sums its couplings to the others by the heat flux, and we gave that sum's delta function a Gaussian's standard deviation of 0.63 meV, which is four spacings of the lower half of the modes. The modes have Bose–Einstein statistics, and the structure is frozen at every temperature. Anharmonicity, the long free paths of sound waves, any electrons' heat and a film's interfaces are left out.", "known_error": "It usually reads low, and it failed its check on changes. For about 35 chalcogenide glasses and films at room temperature, it gave a median of about 0.75 of the measured value, and 0.6 to 1.15 for eight in ten. Most bulk selenides read about 0.7, as did Ge₂Sb₂Te₅, the best-measured film, while one laboratory's films and two Te-rich glasses mostly read high. It followed the changes among bulk Ge–Ga–Se glasses, but among like tellurides it did worse than assuming none. Other temperatures are unchecked, and many such glasses soften or crystallise below 600 K.", "at_300_k_w_per_m_k": 0.171, "along_x_y_and_z_at_300_k_w_per_m_k": [0.181, 0.127, 0.206], "by_temperature_w_per_m_k": {"100 K": 0.132, "150 K": 0.15, "200 K": 0.161, "250 K": 0.167, "300 K": 0.171, "400 K": 0.176, "500 K": 0.178, "600 K": 0.179}}, "dielectric_response": {"method": "Perturbation theory in r²SCAN+rVV10 by our DFT code, on one shifted k-point, with the ions' part from the harmonic modes at Γ. One soft mode can dominate that part in a cell.", "known_error": "These weren't checked against measurements, and defect levels in a quenched cell's gap can inflate them. In 99 chalcogenide cells the electronic constant was a median 6% above that of a method in VASP, and the static one 9%.", "electronic_dielectric_constant": 4.04, "static_dielectric_constant": 5.27, "mean_born_charges_e": {"Ge": 2.42, "S": -0.99}}, "run_times": ["r²SCAN+rVV10 relaxation, perturbation theory with a field and Allen–Feldman sums in our DFT code (100 atoms): 590 s on 16 vCPUs (AMD EPYC)."]}